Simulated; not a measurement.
{"formula": "ZnCoO(PO4)", "space_group": "P-1", "property": "magnetic ordering temperature, exchange couplings and magnons", "method": {"name": "r²SCAN+U (U = 2.3 eV on Co) fit to collinear orders' energies, with a classical Monte Carlo", "program": "The DFT code and UppASD 6.0.2", "known_error": "On oxides and fluorides with a U it was mostly too low, and came within a quarter of the measured ordering temperature for 7 of 9 in our first test but only 1 of 11 in a second, where it gave 0.1 to 2 times the measured one, and it was far too high for a ferromagnetic iodide."}, "notes": ["These values belong to the calculated collinear order, which may well not be the real one, and another order would have others.", "The couplings are from the energies of collinear orders, with the relaxed crystal held. 14 runs were made, in cells of up to 32 atoms. The k-meshes have 30 to 60 points.", "The Curie–Weiss temperature is much rougher than an ordering temperature, and can have the wrong sign where couplings compete.", "A coupling's neighbours are the number of such pairs that an atom of its first site has, on average.", "With the same couplings, quantum spins S would have mean-field and Curie–Weiss temperatures (S + 1)/S times as large as these classical ones.", "With a U the couplings and magnons may still be too strong. Classical spins order too low, which can hide that in the temperature.", "An element's sites are numbered as they come in the structure.", "The remaining notes are on the crystal's structure and ground state.", "In our tests on oxides, the gap in r²SCAN with a U missed measured ones by 0.5 eV on average, and was about as often too wide as too narrow.", "r²SCAN+U can choose the wrong magnetic order, or give one to a crystal that really has none."], "caution": "Some of these results are doubtful; see the notes after them.", "structure": {"cell": {"a": 5.136, "b": 5.484, "c": 6.833, "alpha": 105.14, "beta": 106.13, "gamma": 100.36}, "sites": [["Zn", "2i", 0.2722, 0.6546, 0.2648], ["Co", "1a", 0, 0, 0], ["Co", "1b", 0, 0, 0.5], ["P", "2i", 0.3277, 0.6402, 0.7603], ["O", "2i", 0.0912, 0.638, 0.8634], ["O", "2i", 0.1086, 0.9468, 0.262], ["O", "2i", 0.2603, 0.7662, 0.5825], ["O", "2i", 0.3356, 0.3528, 0.6562], ["O", "2i", 0.3888, 0.2264, 0.0645]], "relaxed_in": "r²SCAN+U (U = 2.3 eV on Co)", "starting_structure": "a calculated one from the Materials Project"}, "values": {"neel_temperature_K": null, "mean_field_temperature_K": 671, "curie_weiss_temperature_K": -677, "model_keeps_the_order": true, "magnon_bandwidth_meV": 87, "fastest_magnon_speed_km_per_s": 45, "mean_spins_with_what_they_induce_μB": {"Co1": 4.0, "Co2": 4.0}, "chief_couplings": [{"pair": "Co1–Co2", "distance_Å": 3.42, "neighbours": 2, "spins": "opposed", "J_meV": -86.5}, {"pair": "Co1–Co2", "distance_Å": 5.65, "neighbours": 2, "spins": "parallel", "J_meV": -0.37}, {"pair": "Co1–Co1", "distance_Å": 5.48, "neighbours": 2, "spins": "opposed", "J_meV": -0.44}, {"pair": "Co2–Co2", "distance_Å": 5.48, "neighbours": 2, "spins": "opposed", "J_meV": -0.8}]}, "ground_state": {"method": "r²SCAN+U", "program": "dft", "energy_above_hull_meV_per_atom": 49, "magnetic_order": "antiferromagnetic", "kind_of_order_is_decided_in_this_method": false}, "notes_on_the_results": {"notes": ["They are fitted to E = −Σ J e·e over pairs of unit vectors, so a positive J favours parallel spins. There are 7 couplings, out to 5.7 Å, which take in those of longer bonds. Of the couplings, 3 are too small to tell from none, and taken as none. The fit misses the energies by 0.18 meV per spin, where those energies span 170 meV per spin.", "All of one atom's couplings add up to: Co1 +173, Co2 +174 meV. In such a sum each counts as positive where it favours this order. In the model, parallel spins lie 174 meV per spin above this order, with the structure held.", "In the model this order is stable against every small turn, so no spiral, canting or other order lies lower.", "In a classical Monte Carlo (UppASD) it orders at 45 K, against 671 K in mean field. Its couplings of over a twentieth of the strongest join the spins only into chains. The Monte Carlo's figure then rests on what little holds the order together, and on the shape of the sample that was simulated, so it isn't given as a value. Whether and where the real crystal orders would also depend on quantum fluctuations and on the anisotropy, which is left out.", "The magnons are from linear spin-wave theory without anisotropy. The long waves' speed in the slowest direction couldn't be settled.", "The remaining notes are on the crystal's structure and ground state.", "The crystal's relaxation began in space group P1 with 16 atoms in the primitive cell, and ended within 0.03 Å of the higher symmetry of space group P-1."]}, "run_times": {"this_property": ["r²SCAN+U single point, 14 runs (spin-polarised): from 12 s (16 atoms, 60 k-points) to 60 s (32 atoms, 36 k-points) on 16 vCPUs, summing to 6.8 min.", "UppASD, classical Heisenberg Monte Carlo temperature scan with the model's ground state and spin waves (4 spins and 12 couplings per cell, supercells of some thousands of spins): 17 s on 16 vCPUs (AMD EPYC).", "Together these used 1.9 vCPU-hours."]}}